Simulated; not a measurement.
{"material": "amorphous SiO₂/largely crystalline HfO₂ with an oxide layer of 50% Po and 50% Zr", "family": "dipole layers between amorphous silica and largely crystalline hafnia", "design": {"dopant": "Zr", "codopant": "Po", "share": 50}, "added_cations_1e14_per_cm2": {"Po": 3.63, "Zr": 3.63}, "method": "Learned potentials made this structure. NEP89 quenched the two films, and PET-MAD relaxed them, and then, with every mass set to 25 u, melted the middle of the stack at 5000 K, held it at 3200 K for 4.5 ps, cooled it to 1400 K in 9 ps and then to 100 K, and relaxed it. r²SCAN at 500 eV (PAW, Γ point, dipole correction) then relaxed it for up to 12 steps, towards 0.12 eV/Å. Atoms tagged 0 stayed where the potentials put them, and those tagged 2 moved as one body. The undoped stacks' and crystalline oxides' values were calculated beforehand in the DFT code, with the same PAW files. A threshold shift is the vacuum step of a blank, which is the same stack with a layer of HfO₂, less this stack's.", "check_against_measurements": "This method missed its check: for six elements, differences between mean shifts were 0.32 V off, where 0.25 was allowed and predicting no change gives 0.44. That supports a large change's direction, and not its size. The other quantities are unchecked. No measured shift was compared for Po. No measured shift was compared for Zr.", "limits": "There is no silicon channel, gate metal or fixed charge, and the layer was put at the interface by hand. The potentials have no explicit long-range electrostatics. PET-MAD's energies favour large dipoles more than r²SCAN's do, so it probably exaggerates differences between layers. The slab's free faces can set its gap. The melt's height is fixed by an assumed volume for each oxide, which the added thickness mostly repeats.", "note": "This is one small glass. Its step scatters from glass to glass by 0.6 to 1.2 V, depending on the layer, so only the mean of many is a prediction. A state's shares are as the DFT code divides it among the atoms, and another division would give other shares.", "zero_of_the_shifts": "The blank only adds HfO₂ to HfO₂, which should shift nothing, yet its vacuum step lies 0.26 ± 0.05 V from that of the stack with no layer, for an unknown cause. So the zero of these shifts is unsure by about that much, and those from the blank were mostly more negative than the measured ones.", "threshold_shift_of_all_cells_V": {"mean": -0.656, "standard_error": 0.065, "cells": 125, "mean_from_the_stack_with_no_layer": -0.385}, "r2SCAN": {"vacuum_step_hafnia_less_silica_eV": -1.033, "slab_gap_eV": 3.465, "highest_filled_state_shares": {"Si": 0.0, "O": 0.95, "Hf": 0.05, "Po": 0.0, "Zr": 0.0}, "lowest_empty_state_shares": {"Si": 0.02, "O": 0.49, "Hf": 0.03, "Po": 0.45, "Zr": 0.01}, "threshold_shift_V": -0.511, "largest_force_left_eV_per_angstrom": 0.071, "dopants": {"Po": {"effective_coordination_number": 4.02, "oxygen_bond_angstrom": 2.098, "share_of_its_oxygens_on_Si": 0.6, "share_of_its_oxygens_on_Hf": 0.33}, "Zr": {"effective_coordination_number": 4.51, "oxygen_bond_angstrom": 2.034, "share_of_its_oxygens_on_Si": 0.3, "share_of_its_oxygens_on_Hf": 0.65}}, "Si_O_Si_bridges": 38, "oxygens_on_one_Si": 20, "O_O_bonds": 0}, "structure_from_the_learned_potentials": {"cell_angstrom": [10.5, 10.5, 29.0], "elements": "Si O Si Si Si O O O O Si O O Si O O O O O Si O O Si O O Si Si O Si O Si O O O O Si O O Si O Si O O O Si Si O Si Si Si O Si O O O Si O O O O O O O O Si O O O O O Si O O Hf O Hf O O O O O O Hf O O O Hf Hf O Hf O O Hf Hf Hf O O Hf O Hf O O Hf Hf Hf O Hf O O O Hf O O Hf Hf Hf O O O O O O Hf O O Hf O O O O O O O O O O Hf O O Hf Hf O O O O O O Po O O O Po Po O O Po O O Zr Zr O Zr O Zr O O O O O", "tags": "000010011100010000011100110110011101101110000110110000111001101111001000221212122212212122222111211121122122221122122121122111222221111112111111111111111111111111111111", "positions_angstrom": [[8.664, 9.329, 6.052], [10.185, 8.838, 5.991], [7.684, 6.596, 5.905], [7.259, 2.282, 8.331], [8.99, 7.993, 11.018], [2.057, 10.131, 5.973], [5.978, 1.662, 7.537], [5.094, 1.472, 15.592], [7.221, 0.643, 14.115], [2.804, 2.397, 8.885], [9.453, 3.037, 5.058], [3.985, 9.291, 7.448], [4.941, 5.082, 6.078], [10.078, 10.469, 9.605], [10.035, 4.465, 7.307], [1.264, 8.725, 8.037], [8.048, 9.364, 7.572], [1.68, 3.224, 8.104], [7.469, 8.053, 8.372], [0.773, 0.041, 13.0], [3.662, 7.333, 9.478], [3.441, 9.76, 11.032], [6.226, 5.941, 5.562], [8.746, 0.332, 5.442], [5.29, 4.363, 8.992], [3.097, 7.542, 15.585], [8.416, 2.32, 7.216], [9.171, 1.156, 10.314], [4.183, 3.17, 9.132], [5.539, 1.998, 5.992], [4.389, 0.881, 5.721], [7.462, 6.979, 14.185], [1.981, 9.801, 10.288], [7.749, 1.33, 9.542], [3.386, 0.126, 6.763], [2.056, 2.322, 10.385], [0.744, 4.756, 9.856], [2.026, 5.938, 5.926], [8.899, 1.142, 11.899], [4.073, 2.651, 15.139], [6.784, 3.723, 8.859], [6.88, 1.986, 5.069], [7.811, 8.13, 5.304], [4.512, 8.522, 8.75], [0.859, 4.606, 8.221], [9.95, 2.574, 10.057], [0.724, 3.33, 10.668], [1.22, 8.806, 6.415], [6.445, 0.536, 15.578], [5.333, 5.232, 10.311], [9.922, 4.499, 5.678], [8.8, 5.603, 5.283], [1.813, 5.718, 7.527], [5.887, 7.891, 8.231], [7.224, 6.418, 12.662], [4.534, 6.983, 15.144], [2.713, 2.065, 14.444], [4.932, 5.23, 7.682], [3.539, 5.602, 5.46], [3.392, 8.466, 12.008], [9.267, 2.671, 17.877], [0.9, 5.006, 5.162], [4.634, 9.662, 9.932], [0.689, 9.253, 9.494], [7.876, 8.237, 9.889], [10.463, 7.981, 10.262], [4.967, 3.49, 5.768], [1.839, 7.519, 5.673], [6.623, 3.468, 18.488], [8.409, 1.913, 5.645], [7.998, 6.759, 7.52], [3.024, 1.074, 8.006], [6.318, 5.22, 22.416], [7.429, 3.47, 22.125], [9.208, 0.069, 13.614], [10.151, 10.468, 21.928], [1.012, 1.747, 20.329], [7.76, 1.721, 23.939], [8.085, 8.357, 16.74], [4.951, 1.718, 23.891], [10.15, 3.463, 21.924], [3.653, 10.467, 23.514], [0.797, 5.203, 20.357], [2.181, 10.467, 22.122], [7.431, 10.472, 22.126], [10.347, 0.163, 19.812], [1.066, 1.717, 22.405], [6.07, 5.402, 20.299], [1.068, 8.717, 22.407], [2.509, 8.718, 23.937], [2.508, 1.72, 23.931], [8.906, 3.468, 23.512], [1.068, 5.216, 22.406], [10.385, 3.366, 19.629], [1.264, 3.744, 18.207], [3.486, 8.933, 19.61], [6.318, 8.722, 22.414], [10.443, 6.481, 14.231], [7.29, 5.444, 18.589], [9.034, 4.946, 19.347], [4.902, 10.47, 21.931], [4.529, 6.987, 19.691], [10.13, 6.735, 19.78], [8.905, 10.47, 23.514], [7.762, 5.219, 23.942], [5.052, 3.34, 19.822], [10.203, 1.718, 23.884], [4.952, 5.219, 23.89], [2.18, 6.967, 22.124], [6.315, 1.721, 22.415], [3.179, 8.452, 16.89], [5.918, 7.225, 12.079], [3.654, 6.967, 23.516], [3.651, 3.467, 23.515], [7.208, 8.814, 18.556], [10.148, 6.966, 21.924], [4.952, 8.717, 23.887], [10.142, 4.688, 15.814], [2.509, 5.217, 23.936], [7.795, 5.892, 16.669], [4.182, 4.86, 18.886], [8.908, 6.968, 23.515], [7.762, 8.724, 23.941], [5.817, 7.127, 18.048], [2.644, 4.886, 17.638], [0.133, 7.275, 17.76], [4.9, 6.968, 21.931], [10.204, 5.216, 23.881], [4.9, 3.468, 21.932], [2.181, 3.469, 22.119], [10.204, 8.713, 23.883], [8.57, 6.597, 11.742], [9.929, 8.818, 14.736], [5.975, 8.651, 20.263], [6.245, 1.659, 20.335], [1.866, 8.587, 18.357], [9.016, 1.812, 20.107], [7.43, 6.971, 22.131], [7.624, 1.583, 18.669], [9.47, 7.016, 16.073], [8.22, 7.266, 19.388], [0.992, 10.329, 18.244], [2.182, 6.148, 15.933], [8.592, 10.158, 18.937], [4.813, 3.408, 13.851], [6.94, 4.838, 12.58], [6.672, 2.928, 13.135], [3.836, 1.849, 19.418], [9.027, 9.061, 12.197], [9.899, 1.636, 14.719], [1.273, 4.902, 14.329], [4.081, 6.541, 11.397], [2.65, 6.669, 18.848], [7.549, 1.223, 16.584], [0.874, 8.15, 13.216], [6.034, 0.027, 18.372], [6.01, 9.479, 15.742], [9.084, 2.908, 15.91], [4.666, 0.095, 19.813], [2.107, 6.21, 12.972], [1.99, 1.506, 12.718], [3.611, 3.704, 16.265], [6.357, 7.502, 15.779], [7.466, 3.461, 14.847], [0.875, 3.334, 12.282], [0.603, 8.609, 20.208], [2.269, 8.515, 14.603], [3.562, 0.594, 11.927]]}, "structure_after_r2SCAN": {"cell_angstrom": [10.5, 10.5, 29.0], "elements": "Si O Si Si Si O O O O Si O O Si O O O O O Si O O Si O O Si Si O Si O Si O O O O Si O O Si O Si O O O Si Si O Si Si Si O Si O O O Si O O O O O O O O Si O O O O O Si O O Hf O Hf O O O O O O Hf O O O Hf Hf O Hf O O Hf Hf Hf O O Hf O Hf O O Hf Hf Hf O Hf O O O Hf O O Hf Hf Hf O O O O O O Hf O O Hf O O O O O O O O O O Hf O O Hf Hf O O O O O O Po O O O Po Po O O Po O O Zr Zr O Zr O Zr O O O O O", "tags": "000010011100010000011100110110011101101110000110110000111001101111001000221212122212212122222111211121122122221122122121122111222221111112111111111111111111111111111111", "positions_angstrom": [[8.664, 9.329, 6.052], [10.185, 8.838, 5.991], [7.684, 6.596, 5.905], [7.259, 2.282, 8.331], [9.068, 7.904, 10.976], [2.057, 10.131, 5.973], [5.978, 1.662, 7.537], [5.244, 1.201, 15.495], [7.363, 0.477, 13.986], [2.807, 2.395, 8.878], [9.453, 3.037, 5.058], [3.985, 9.291, 7.448], [4.941, 5.082, 6.078], [10.122, 10.456, 9.559], [10.035, 4.465, 7.307], [1.264, 8.725, 8.037], [8.048, 9.364, 7.572], [1.68, 3.224, 8.104], [7.469, 8.053, 8.372], [0.929, -0.161, 12.924], [3.695, 7.35, 9.524], [3.494, 9.781, 11.025], [6.226, 5.941, 5.562], [8.746, 0.332, 5.442], [5.282, 4.35, 8.988], [3.338, 7.324, 15.458], [8.416, 2.32, 7.216], [9.218, 1.132, 10.273], [4.195, 3.14, 9.1], [5.539, 1.998, 5.992], [4.389, 0.881, 5.721], [7.706, 6.674, 14.153], [2.024, 9.782, 10.287], [7.772, 1.33, 9.545], [3.386, 0.126, 6.763], [2.062, 2.317, 10.376], [0.748, 4.752, 9.858], [2.026, 5.938, 5.926], [9.028, 1.052, 11.867], [4.284, 2.429, 15.034], [6.786, 3.721, 8.858], [6.88, 1.986, 5.069], [7.811, 8.13, 5.304], [4.512, 8.522, 8.75], [0.859, 4.606, 8.221], [9.968, 2.564, 10.045], [0.736, 3.324, 10.662], [1.22, 8.806, 6.415], [6.624, 0.307, 15.462], [5.263, 5.157, 10.339], [9.922, 4.499, 5.678], [8.8, 5.603, 5.283], [1.813, 5.718, 7.527], [5.887, 7.891, 8.231], [7.408, 6.235, 12.6], [4.758, 6.801, 14.912], [2.848, 1.949, 14.389], [4.932, 5.23, 7.682], [3.539, 5.602, 5.46], [3.5, 8.527, 12.042], [9.522, 2.409, 17.737], [0.9, 5.006, 5.162], [4.675, 9.681, 9.912], [0.733, 9.243, 9.49], [7.924, 8.178, 9.883], [10.535, 7.949, 10.226], [4.967, 3.49, 5.768], [1.839, 7.519, 5.673], [6.903, 3.159, 18.387], [8.409, 1.913, 5.645], [7.998, 6.759, 7.52], [3.024, 1.074, 8.006], [6.629, 4.893, 22.308], [7.74, 3.143, 22.017], [9.341, -0.068, 13.567], [10.462, 10.14, 21.82], [1.312, 1.431, 20.207], [8.071, 1.394, 23.831], [8.302, 8.028, 16.647], [5.262, 1.39, 23.783], [10.461, 3.136, 21.816], [3.964, 10.14, 23.406], [1.125, 4.872, 20.231], [2.492, 10.139, 22.014], [7.742, 10.145, 22.018], [10.649, -0.156, 19.705], [1.377, 1.39, 22.297], [6.362, 5.084, 20.189], [1.379, 8.39, 22.299], [2.82, 8.391, 23.829], [2.82, 1.393, 23.823], [9.216, 3.14, 23.404], [1.379, 4.889, 22.298], [10.702, 3.051, 19.502], [1.526, 3.463, 18.021], [3.791, 8.615, 19.51], [6.63, 8.394, 22.306], [10.678, 6.317, 14.144], [7.6, 5.117, 18.523], [9.334, 4.623, 19.288], [5.213, 10.143, 21.824], [4.822, 6.67, 19.606], [10.442, 6.407, 19.686], [9.216, 10.142, 23.406], [8.073, 4.891, 23.834], [5.344, 3.017, 19.722], [10.514, 1.391, 23.776], [5.263, 4.892, 23.782], [2.491, 6.64, 22.016], [6.626, 1.393, 22.307], [3.501, 8.184, 16.786], [6.148, 7.146, 12.087], [3.965, 6.639, 23.408], [3.962, 3.14, 23.407], [7.523, 8.493, 18.491], [10.459, 6.639, 21.816], [5.263, 8.39, 23.779], [10.364, 4.504, 15.699], [2.82, 4.89, 23.828], [8.073, 5.542, 16.604], [4.406, 4.531, 18.851], [9.219, 6.64, 23.407], [8.073, 8.396, 23.833], [6.085, 6.816, 17.939], [2.917, 4.63, 17.548], [0.412, 6.965, 17.646], [5.212, 6.64, 21.823], [10.514, 4.888, 23.773], [5.212, 3.14, 21.824], [2.492, 3.142, 22.011], [10.515, 8.385, 23.775], [8.743, 6.474, 11.669], [10.112, 8.693, 14.629], [6.275, 8.325, 20.16], [6.554, 1.334, 20.22], [2.172, 8.294, 18.256], [9.325, 1.498, 19.961], [7.741, 6.644, 22.023], [7.916, 1.27, 18.549], [9.695, 6.683, 16.003], [8.535, 6.944, 19.297], [1.298, 10.027, 18.138], [2.466, 5.912, 15.82], [8.908, 9.852, 18.786], [5.017, 3.136, 13.724], [7.082, 4.665, 12.416], [6.87, 2.756, 13.002], [4.144, 1.517, 19.322], [9.116, 8.956, 12.162], [10.127, 1.543, 14.549], [1.506, 4.76, 14.218], [4.244, 6.599, 11.456], [2.939, 6.383, 18.736], [7.754, 0.996, 16.441], [1.012, 8.067, 13.176], [6.344, -0.305, 18.258], [6.263, 9.229, 15.602], [9.277, 2.756, 15.803], [4.98, -0.225, 19.711], [2.342, 6.007, 12.834], [1.999, 1.439, 12.708], [3.928, 3.509, 16.167], [6.559, 7.248, 15.708], [7.67, 3.285, 14.698], [0.884, 3.299, 12.282], [0.917, 8.288, 20.092], [2.416, 8.296, 14.56], [3.598, 0.651, 11.872]]}, "run_times": ["melt and quench of 2 cells with the learned potential PET-MAD, 64 runs (168 atoms): 2,238 to 5,325 s each on 4 vCPUs (AMD EPYC, Intel Xeon).", "r²SCAN relaxation, 127 runs (168 atoms): 553 to 5,381 s each on 16 vCPUs (AMD EPYC, Intel Xeon).", "HSE06 single point, 4 runs (168 atoms): 785 to 1,457 s each on 16 vCPUs (AMD EPYC, Intel Xeon)."]}